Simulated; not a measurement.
{"formula": "AmTaN3", "space_group": "Pnma", "property": "Bader charges", "method": {"name": "r²SCAN, with Bader's analysis of the density", "program": "our DFT code", "known_error": "In our tests on over 100 crystals, our DFT code's and VASP's mean charges of an element differed by 0.01 e in the median, and by about 0.3 e at most, in perchlorates, where our DFT code's match a calculation with all the electrons."}, "notes": ["A Bader charge is not an oxidation state: in a salt it's usually smaller, and in an alloy it also counts how the atoms share the space.", "Our own script averages the atoms' charges, and gives any maximum of the density on a bond between two like atoms of a non-metal or metalloid to those atoms.", "Electrons between the atoms, as in an electride, count as an atom's unless the density has a maximum there.", "The values leave out spin–orbit coupling.", "The remaining notes are on the crystal's structure and ground state.", "Nearly all the compounds of Am from which the hull is built are copies of like elements' compounds, so a missing competing phase is likelier than usual.", "A partly filled 5f shell has several states in r²SCAN, and a calculation can end in one that is up to 0.1 eV per atom above the lowest, with another gap and another ranking of the magnetic orders. In our tests, r²SCAN's volumes for metals with moments on americium ran from 4 to 15% too large. In our tests against measurement, r²SCAN bound trivalent americium too weakly, by about 0.8 eV for each Am atom, and tetravalent by 0.4. So it can make americium divalent where it really isn't.", "The ground state's moments on americium are the spins alone, without the orbital moments that spin–orbit coupling brings. In trivalent americium, the usual kind, the orbital moment cancels the spin, so americium may really have no moment.", "DFT can miss strong correlation in the 5f bands of americium, so the real states at the Fermi level may be quite different.", "r²SCAN can give a metal moments that are too large, or that the real one lacks, and can choose the wrong order."], "values": {"mean_charges_e": {"Am": 1.99, "Ta": 2.65, "N": -1.55}, "mean_basin_volumes_Å3": {"Am": 16.4, "Ta": 9.4, "N": 12.3}}, "structure": {"cell": {"a": 5.676, "b": 7.941, "c": 5.58}, "sites": [["Am", "4c", 0.0418, 0.25, 0.5016], ["Ta", "4a", 0, 0, 0], ["N", "4c", 0.4707, 0.25, 0.5842], ["N", "8d", 0.1836, 0.5392, 0.6825]], "relaxed_in": "r²SCAN", "starting_structure": "a guess, made by putting other elements into another crystal's structure, with its cell estimated from like compounds, by learned potentials and a fit to DFT's volumes"}, "ground_state": {"method": "r²SCAN", "program": "our DFT code", "energy_above_hull_meV_per_atom": 88, "magnetic_order": "ferromagnetic"}, "run_times": {"this_property": ["Our DFT code, r²SCAN single point with Bader charges (20 atoms, 350 k-points, spin-polarised): 94 s on 16 vCPUs (Intel Xeon)."]}}